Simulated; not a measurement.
{"material": "Co(0001) on SrMoO₄(112) (scheelite structure)", "family": "metal films on oxides and halides", "design": {"metal": "Co(0001)", "substrate": "SrMoO4(112)"}, "interface": "Co(0001) on SrMoO₄(112) (scheelite structure)", "metal_structure": "hcp", "model": "A clean film on a clean face, at 0 K. It is strained to a common cell with at least six of its atoms to a layer, and never to a smaller one or a multiple of that, even where the two lattices match, so it usually meets the face at many different sites. The work of adhesion is the work to part them, or twice the metal's surface energy if that is less. The contact angle follows from it by the Young–Dupré equation.", "method": "r²SCAN+rVV10 with PAW at 450 eV, in the DFT code. The learned potential PET-MAD searched for the face's reconstruction and the film's placing, and DFT relaxed the lowest that it found, with the ceramic's lower half held and the film's outer layers rigid. There is no dipole correction. Each material's crystal and surface energy, and an insulator's band edges, were calculated once beforehand, and aren't among this design's timed runs.", "check_against_measurements": {"summary": "The work of adhesion was compared with published wetting, mostly read at second hand (Harding 1970, Ogino 1973, Li 1992, Gladkikh 2015, and others). Nearly all is of liquid drops, whose works were divided by 0.78, the median ratio of the liquids' measured tensions to the calculated surface energies. On 46 pairs, changes were 0.73 J/m² off, against 0.84 for predicting none, but changes of substrate alone were no better than predicting none, and Fe, Co and Ni on silica came out about 1 J/m² too low. So the least change is supported only for a change of metal. A single contact angle, fitted to all pairs, does better, at 0.60. Pairs that reacted in the laboratory were left out, though some are allowed here, such as Ti on MgO. The angle was not scored, and the height and the barrier are unchecked. Three pairs that were found later, on Y₂O₃ and BaTiO₃, were missed by 0.4 to 0.6 J/m², and leave those figures nearly as they are. Only 16 of the listed crystals were compared, so the rest are unchecked, as are films of Sb, Bi and compounds.", "properties": {"work of adhesion": {"bar": "missed, with an error in a change of 0.73 J/m² where at most 0.45 was allowed, and 73% of signs right where 80% were needed", "least_change_taken_as_resolved": "0.8 J/m²"}}, "failed": {"a work of adhesion's change between two substrates": "an error in a change of 0.68 J/m², against a bar of 0.45 and 0.60 for predicting no change"}}, "warnings": ["The pair was screened for reactions by a potential with no spin, which can miss this metal's.", "There is no Hubbard U, and no spin unless the metal is a magnet, so electrons that pass to the oxide's cations are poorly described."], "work_of_adhesion_J_per_m2": 0.89, "work_to_part_J_per_m2": 0.89, "work_to_part_before_sides_relax_J_per_m2": 1.36, "work_to_part_by_PET_MAD_J_per_m2": 0.94, "given_back_as_sides_relax_J_per_m2": {"film": 0.09, "ceramic": 0.38}, "contact_angle_degrees": 131, "metal_surface_energy_J_per_m2": 2.55, "ceramic_surface_energy_mean_of_both_faces_J_per_m2": 0.75, "first_layer_above_highest_ceramic_atom_angstrom": 1.39, "first_layer_to_nearest_ceramic_atom": {"Co–O": {"least_angstrom": 1.94, "mean_angstrom": 2.65, "film_atoms": 20, "film_atoms_near_the_least": 10, "near_means_within_angstrom": 0.35}, "Co–Sr": {"least_angstrom": 3.14, "mean_angstrom": 3.75, "film_atoms": 20, "film_atoms_near_the_least": 6, "near_means_within_angstrom": 0.35}, "Co–Mo": {"least_angstrom": 2.9, "mean_angstrom": 3.71, "film_atoms": 20, "film_atoms_near_the_least": 3, "near_means_within_angstrom": 0.35}}, "in_the_top_angstrom_of_a_cell_of_the_bare_face": "2 O", "area_angstrom2": 107.5, "film_principal_strains": [0.0603, -0.0359], "angle_as_laid_between_film_shortest_in_plane_bond_and_face_shortest_repeat_degrees": 8.8, "k_mesh": [3, 3, 1], "electron_barrier_with_HSE06_edges_eV": 1.06, "ceramic_HSE06_gap_on_its_mesh_eV": 5.23, "barrier_range_over_the_middle_atoms_eV": 0.67, "barrier_definition": "The bulk's HSE06 conduction edge, lined up on the electrostatic potential at the slab's middle atoms, less the slab's r²SCAN+rVV10 Fermi level. The range is the span of those atoms' line-ups. That span is between single sites of a thin, relaxed slab, and isn't the mean's error. In 173 test designs the innermost atoms alone moved the mean by at most about 0.25 eV.", "bulk_HSE06_and_r2SCAN_edges_seconds_on_16_CPUs": 236, "crystals": ["SrMoO₄ is indexed in I41/a, with a = 5.385 Å, c = 11.894 Å, as DFT relaxed it. It started from the Crystallography Open Database's entry 4001303, which PET-MAD relaxed first."], "structure_relaxed_by_PET_MAD": {"cell_angstrom": [[-7.615, 7.061, 0.0], [-7.615, -7.061, 0.0], [0.0, 0.0, 27.814]], "elements": ["O", "O", "O", "O", "O", "O", "O", "O", "Sr", "Sr", "Mo", "Mo", "Sr", "Sr", "Mo", "Mo", "O", "O", "O", "O", "O", "O", "O", "O", "O", "O", "O", "O", "O", "O", "O", "O", "Mo", "Mo", "Sr", "Sr", "Sr", "Sr", "Mo", "Mo", "O", "O", "O", "O", "O", "O", "O", "O", "O", "O", "O", "O", "O", "O", "O", "O", "Sr", "Sr", "Mo", "Mo", "Sr", "Sr", "Mo", "Mo", "O", "O", "O", "O", "O", "O", "O", "O", "Co", "Co", "Co", "Co", "Co", "Co", "Co", "Co", "Co", "Co", "Co", "Co", "Co", "Co", "Co", "Co", "Co", "Co", "Co", "Co", "Co", "Co", "Co", "Co", "Co", "Co", "Co", "Co", "Co", "Co", "Co", "Co", "Co", "Co", "Co", "Co", "Co", "Co", "Co", "Co", "Co", "Co", "Co", "Co", "Co", "Co", "Co", "Co", "Co", "Co", "Co", "Co", "Co", "Co", "Co", "Co", "Co", "Co", "Co", "Co", "Co", "Co", "Co", "Co", "Co", "Co", "Co", "Co", "Co", "Co", "Co", "Co", "Co", "Co", "Co", "Co", "Co", "Co", "Co", "Co"], "positions_angstrom": [[-9.287, -0.771, 5.5], [-1.672, -0.771, 5.5], [-8.986, -4.62, 6.338], [-8.986, 2.441, 6.338], [-7.15, 4.608, 6.568], [-7.15, -2.454, 6.568], [-6.095, 1.98, 6.823], [-6.095, -5.081, 6.823], [-3.707, 2.868, 7.239], [-11.322, 2.868, 7.239], [-9.571, -0.568, 7.163], [-1.956, -0.568, 7.163], [-13.449, -0.481, 7.258], [-5.834, -0.481, 7.258], [-7.544, -4.057, 7.159], [-7.544, 3.004, 7.159], [-3.451, 0.44, 7.301], [-11.066, 0.44, 7.301], [-10.024, -2.161, 7.852], [-2.409, -2.161, 7.852], [-0.489, 0.089, 7.988], [-8.104, 0.089, 7.988], [-5.3, 4.401, 8.649], [-5.3, -2.66, 8.649], [-7.912, -4.037, 8.914], [-7.912, 3.024, 8.914], [-5.249, 0.282, 9.538], [-12.864, 0.282, 9.538], [-3.442, 2.499, 9.692], [-11.057, 2.499, 9.692], [-9.989, -0.118, 10.152], [-2.374, -0.118, 10.152], [-5.711, 4.433, 10.372], [-5.711, -2.628, 10.372], [-7.615, -6.159, 10.372], [-7.615, 0.902, 10.372], [-9.519, -2.629, 10.372], [-9.519, 4.433, 10.372], [-3.808, 0.902, 10.372], [-11.423, 0.902, 10.372], [-7.134, 5.472, 10.647], [-7.139, -1.601, 10.606], [-6.099, 2.844, 11.083], [-6.045, -4.216, 11.116], [-11.872, -2.04, 11.21], [-4.307, -1.938, 11.214], [-9.173, -4.746, 11.949], [-9.029, 2.05, 12.303], [-4.189, 0.992, 12.117], [-11.799, 0.885, 12.093], [-8.894, -1.929, 12.908], [-9.055, 5.393, 12.667], [-7.103, 0.268, 13.46], [-14.76, 0.462, 12.9], [-6.105, 4.908, 13.302], [-6.091, -2.264, 13.663], [-11.27, -1.186, 13.548], [-3.85, -1.042, 13.569], [-9.49, -4.669, 13.684], [-9.74, 2.504, 13.874], [-5.848, 2.457, 13.59], [-5.595, -4.707, 13.598], [-7.583, -1.348, 13.989], [-7.568, 5.904, 13.464], [-10.971, -3.691, 13.913], [-11.021, 3.637, 13.465], [-2.193, 0.772, 14.397], [-10.809, 1.142, 14.503], [-7.954, -4.102, 14.467], [-8.206, 3.327, 14.555], [-9.128, -0.71, 15.29], [-7.911, 6.038, 15.269], [-19.975, 4.238, 16.574], [-17.387, 0.98, 16.354], [-17.781, 3.472, 16.513], [-18.101, 5.911, 16.526], [-14.93, 0.4, 16.521], [-15.381, 2.827, 16.366], [-15.654, 5.325, 16.396], [-16.11, 7.758, 16.439], [-12.693, -0.325, 16.581], [-13.1, 2.145, 16.617], [-13.416, 4.618, 16.478], [-13.804, 7.09, 16.511], [-14.218, 9.508, 16.614], [-10.878, 1.386, 16.377], [-11.189, 3.924, 16.507], [-11.604, 6.344, 16.603], [-19.631, 1.744, 16.561], [-8.871, 3.102, 16.308], [-16.979, -1.483, 16.51], [-14.579, -2.091, 16.572], [-19.05, 3.106, 18.422], [-16.393, -0.068, 18.384], [-16.77, 2.391, 18.321], [-17.129, 4.854, 18.396], [-14.102, -0.76, 18.442], [-14.512, 1.712, 18.376], [-14.862, 4.153, 18.329], [-15.255, 6.639, 18.418], [-19.416, 5.585, 18.416], [-12.166, 1.025, 18.413], [-12.557, 3.506, 18.406], [-12.995, 5.912, 18.411], [-13.346, 8.387, 18.431], [-17.516, 7.375, 18.39], [-10.286, 2.75, 18.334], [-10.666, 5.22, 18.399], [-18.634, 0.674, 18.399], [-15.675, 9.082, 18.376], [-16.036, -2.599, 18.402], [-21.343, 3.831, 18.419], [-19.958, 4.211, 20.311], [-17.293, 1.033, 20.311], [-17.674, 3.505, 20.311], [-18.054, 5.976, 20.311], [-15.008, 0.327, 20.311], [-15.389, 2.799, 20.311], [-15.77, 5.27, 20.311], [-16.151, 7.742, 20.311], [-12.724, -0.379, 20.311], [-13.105, 2.093, 20.311], [-13.485, 4.564, 20.311], [-13.866, 7.036, 20.311], [-14.247, 9.507, 20.311], [-10.82, 1.386, 20.311], [-11.201, 3.858, 20.311], [-11.582, 6.329, 20.311], [-19.577, 1.74, 20.311], [-8.916, 3.152, 20.311], [-16.912, -1.438, 20.311], [-14.628, -2.144, 20.311], [-19.07, 3.152, 22.314], [-16.404, -0.026, 22.314], [-16.785, 2.446, 22.314], [-17.166, 4.917, 22.314], [-14.12, -0.732, 22.314], [-14.501, 1.74, 22.314], [-14.881, 4.211, 22.314], [-15.262, 6.682, 22.314], [-19.45, 5.623, 22.314], [-12.216, 1.033, 22.314], [-12.597, 3.505, 22.314], [-12.978, 5.976, 22.314], [-13.358, 8.448, 22.314], [-17.547, 7.388, 22.314], [-10.312, 2.799, 22.314], [-10.693, 5.27, 22.314], [-18.689, 0.68, 22.314], [-15.643, 9.154, 22.314], [-16.024, -2.497, 22.314], [-21.354, 3.858, 22.314]]}, "structure_relaxed_by_DFT": {"cell_angstrom": [[-7.615, 7.061, 0.0], [-7.615, -7.061, 0.0], [0.0, 0.0, 27.814]], "elements": ["O", "O", "O", "O", "O", "O", "O", "O", "Sr", "Sr", "Mo", "Mo", "Sr", "Sr", "Mo", "Mo", "O", "O", "O", "O", "O", "O", "O", "O", "O", "O", "O", "O", "O", "O", "O", "O", "Mo", "Mo", "Sr", "Sr", "Sr", "Sr", "Mo", "Mo", "O", "O", "O", "O", "O", "O", "O", "O", "O", "O", "O", "O", "O", "O", "O", "O", "Sr", "Sr", "Mo", "Mo", "Sr", "Sr", "Mo", "Mo", "O", "O", "O", "O", "O", "O", "O", "O", "Co", "Co", "Co", "Co", "Co", "Co", "Co", "Co", "Co", "Co", "Co", "Co", "Co", "Co", "Co", "Co", "Co", "Co", "Co", "Co", "Co", "Co", "Co", "Co", "Co", "Co", "Co", "Co", "Co", "Co", "Co", "Co", "Co", "Co", "Co", "Co", "Co", "Co", "Co", "Co", "Co", "Co", "Co", "Co", "Co", "Co", "Co", "Co", "Co", "Co", "Co", "Co", "Co", "Co", "Co", "Co", "Co", "Co", "Co", "Co", "Co", "Co", "Co", "Co", "Co", "Co", "Co", "Co", "Co", "Co", "Co", "Co", "Co", "Co", "Co", "Co", "Co", "Co", "Co", "Co"], "positions_angstrom": [[-9.287, -0.771, 5.5], [-1.672, -0.771, 5.5], [-8.986, -4.62, 6.338], [-8.986, 2.441, 6.338], [-7.15, 4.608, 6.568], [-7.15, -2.454, 6.568], [-6.095, 1.98, 6.823], [-6.095, -5.081, 6.823], [-3.707, 2.868, 7.239], [-11.322, 2.868, 7.239], [-9.571, -0.568, 7.163], [-1.956, -0.568, 7.163], [-13.449, -0.481, 7.258], [-5.834, -0.481, 7.258], [-7.544, -4.057, 7.159], [-7.544, 3.004, 7.159], [-3.451, 0.44, 7.301], [-11.066, 0.44, 7.301], [-10.024, -2.161, 7.852], [-2.409, -2.161, 7.852], [-0.489, 0.089, 7.988], [-8.104, 0.089, 7.988], [-5.3, 4.401, 8.649], [-5.3, -2.66, 8.649], [-7.912, -4.037, 8.914], [-7.912, 3.024, 8.914], [-5.249, 0.282, 9.538], [-12.864, 0.282, 9.538], [-3.442, 2.499, 9.692], [-11.057, 2.499, 9.692], [-9.989, -0.118, 10.152], [-2.374, -0.118, 10.152], [-5.711, 4.433, 10.372], [-5.711, -2.628, 10.372], [-7.615, -6.159, 10.372], [-7.615, 0.902, 10.372], [-9.519, -2.629, 10.372], [-9.519, 4.433, 10.372], [-3.808, 0.902, 10.372], [-11.423, 0.902, 10.372], [-7.142, 5.466, 10.616], [-7.133, -1.595, 10.548], [-6.064, 2.831, 11.057], [-6.068, -4.218, 11.086], [-11.88, -2.01, 11.194], [-4.301, -1.968, 11.225], [-9.152, -4.754, 11.84], [-9.181, 2.3, 11.875], [-4.177, 0.973, 12.114], [-11.8, 0.936, 12.1], [-8.969, -1.786, 12.703], [-9.072, 5.312, 12.668], [-7.255, 0.432, 13.139], [-14.737, 0.444, 12.864], [-6.116, 4.865, 13.242], [-6.188, -2.13, 13.506], [-11.292, -1.215, 13.556], [-3.82, -1.1, 13.57], [-9.51, -4.734, 13.578], [-9.688, 2.457, 13.577], [-5.8, 2.436, 13.593], [-5.728, -4.605, 13.571], [-7.674, -1.173, 13.78], [-7.57, 5.879, 13.423], [-10.969, -3.739, 13.828], [-11.077, 3.557, 13.686], [-2.143, 0.7, 14.27], [-10.302, 0.976, 14.352], [-8.074, -4.064, 14.416], [-8.253, 3.052, 14.47], [-8.973, -1.059, 15.204], [-7.862, 5.881, 15.208], [-19.83, 4.03, 16.682], [-17.256, 0.807, 16.436], [-17.59, 3.26, 16.691], [-17.899, 5.699, 16.628], [-14.824, 0.167, 16.603], [-15.259, 2.621, 16.423], [-15.54, 5.07, 16.55], [-15.936, 7.484, 16.557], [-12.533, -0.532, 16.692], [-12.978, 1.901, 16.705], [-13.289, 4.412, 16.64], [-13.644, 6.887, 16.556], [-14.091, 9.305, 16.72], [-10.705, 1.195, 16.394], [-11.051, 3.671, 16.59], [-11.451, 6.119, 16.71], [-19.462, 1.541, 16.674], [-8.726, 2.906, 16.49], [-16.808, -1.676, 16.599], [-14.443, -2.307, 16.629], [-18.871, 2.836, 18.59], [-16.23, -0.372, 18.502], [-16.568, 2.071, 18.445], [-16.935, 4.581, 18.547], [-13.923, -1.055, 18.562], [-14.308, 1.405, 18.575], [-14.687, 3.834, 18.484], [-15.068, 6.34, 18.508], [-19.235, 5.322, 18.58], [-11.98, 0.75, 18.557], [-12.378, 3.226, 18.567], [-12.801, 5.669, 18.578], [-13.178, 8.112, 18.578], [-17.365, 7.083, 18.486], [-10.123, 2.461, 18.433], [-10.498, 4.935, 18.569], [-18.463, 0.389, 18.544], [-15.49, 8.814, 18.544], [-15.849, -2.868, 18.49], [-21.163, 3.553, 18.592], [-19.927, 4.134, 20.56], [-17.261, 0.956, 20.56], [-17.642, 3.427, 20.56], [-18.023, 5.899, 20.56], [-14.977, 0.25, 20.56], [-15.358, 2.721, 20.56], [-15.738, 5.193, 20.56], [-16.119, 7.664, 20.56], [-12.692, -0.456, 20.56], [-13.073, 2.015, 20.56], [-13.454, 4.486, 20.56], [-13.835, 6.958, 20.56], [-14.215, 9.429, 20.56], [-10.789, 1.309, 20.56], [-11.169, 3.78, 20.56], [-11.55, 6.252, 20.56], [-19.546, 1.662, 20.56], [-8.885, 3.074, 20.56], [-16.881, -1.516, 20.56], [-14.596, -2.222, 20.56], [-19.038, 3.074, 22.564], [-16.373, -0.103, 22.564], [-16.754, 2.368, 22.564], [-17.134, 4.84, 22.564], [-14.088, -0.81, 22.564], [-14.469, 1.662, 22.564], [-14.85, 4.133, 22.564], [-15.231, 6.605, 22.564], [-19.419, 5.546, 22.564], [-12.185, 0.956, 22.564], [-12.565, 3.427, 22.564], [-12.946, 5.899, 22.564], [-13.327, 8.37, 22.564], [-17.515, 7.311, 22.564], [-10.281, 2.721, 22.564], [-10.662, 5.193, 22.564], [-18.658, 0.603, 22.564], [-15.611, 9.076, 22.564], [-15.992, -2.575, 22.564], [-21.323, 3.78, 22.564]]}, "run_times": ["search of a film's placings with PET-MAD (152 atoms): 231 s on 16 vCPUs (AMD EPYC).", "r²SCAN+rVV10 relaxation of a slab (152 atoms): 3,441 s on 60 vCPUs (AMD EPYC).", "r²SCAN+rVV10 relaxation of a slab, 4 runs (72 to 80 atoms): 98 to 2,524 s each on 16 vCPUs (AMD EPYC, Intel Xeon).", "r²SCAN+rVV10 levels of a slab (152 atoms): 209 s on 60 vCPUs (AMD EPYC)."]}